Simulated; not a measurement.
{"formula": "SrIrInSn", "space_group": "R3m", "property": "band gap", "method": {"name": "HSE06, without phonons or spin–orbit coupling", "program": "dft", "known_error": "In our tests HSE06 closed several narrow gaps, of up to 0.3 eV, and an optical one of 0.75 eV. A zero can also be false where the real crystal has a lower symmetry."}, "values": {"band_gap_eV": 0.0, "band_gap_with_spin_orbit_eV": null}, "structure": {"cell": {"a": 4.57, "c": 17.328}, "sites": [["Sr", "3a", 0, 0, 0], ["Ir", "3a", 0, 0, 0.1837], ["In", "3a", 0, 0, 0.7915], ["Sn", "3a", 0, 0, 0.549]], "relaxed_in": "r²SCAN", "starting_structure": "a calculated one from the Alexandria database"}, "ground_state": {"method": "r²SCAN", "program": "dft", "energy_above_hull_meV_per_atom": 85, "band_gap_eV": 0.0, "band_gap_with_spin_orbit_eV": 0.0, "magnetic_order": "none"}, "notes_on_the_results": {"notes": ["HSE06 with spin–orbit coupling wasn't run, since so plain a metal would have no gap with it either."]}, "run_times": {"this_property": ["HSE06 single point with band energies (4 atoms, 196 k-points, bands at 5 k-points): 24 s on 16 vCPUs (Intel Xeon)."]}}